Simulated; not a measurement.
{"formula": "LiInTe2", "space_group": "I-42d", "property": "large polarons", "method": {"name": "r²SCAN+rVV10, by Fröhlich's model and Feynman's solution of it, from the band masses, the Born charges and the vibrations at Γ, with the response to a field in r²SCAN", "program": "dft", "known_error": "In our tests on six simple semiconductors and halides, the electrons' coupling lay within 20% of the value that follows from measurements in five (listed by Devreese, arXiv:cond-mat/0004497) and was half of it in CuCl (whose measured phonon we took from memory), and holes, edges of d or f bands and compounds of Pb, Bi or Po weren't tested."}, "notes": ["Spin–orbit coupling is left out. Where an edge is made of the levels of In or Te, other than s levels, it can change that carrier's mass severalfold, and the other values change with the mass.", "Masses are in electron masses, at the polar phonons' energy from each band edge, and α is the Fröhlich coupling. The model leaves out short-range forces, which can trap a carrier whatever its α.", "The remaining notes are on the crystal's structure and ground state.", "The gap in r²SCAN+rVV10 is typically 20 to 30% too narrow, by our tests.", "With spin–orbit coupling a gap in r²SCAN+rVV10 is usually too narrow, so it needn't be nearer the real one than the gap without."], "structure": {"cell": {"a": 6.441, "c": 12.598}, "sites": [["Li", "4a", 0, 0, 0], ["In", "4b", 0, 0, 0.5], ["Te", "8d", 0.2422, 0.25, 0.125]], "relaxed_in": "r²SCAN+rVV10", "starting_structure": "a calculated one from the Materials Project"}, "values": {"electron_frohlich_coupling": 0.57, "electron_polaron_binding_meV": 13, "electron_polaron_mass_m_e": 0.27, "hole_frohlich_coupling": 0.813, "hole_polaron_binding_meV": 18, "hole_polaron_mass_m_e": 0.64, "mean_longitudinal_polar_phonon_meV": 22}, "ground_state": {"method": "r²SCAN+rVV10", "program": "dft", "energy_above_hull_meV_per_atom": 0, "magnetic_order": "none"}, "notes_on_the_results": {"notes": ["ε∞ is 6.43 and ε₀ is 9.04, and 1/ε∞ − 1/ε₀, as a mean over directions, is 0.0446. The longitudinal polar modes that screen most lie between 8 and 41 meV. One mean stands for them only roughly.", "Electrons, at Γ: the conductivity mass is 0.25, and α uses ⟨√m⟩² = 0.24. Summed over the polar modes, α is 0.57, and with a mean phonon of 22 meV the length √(ħ/2mω) is 26.7 Å. The polaron is bound by 12.7 meV, and its mass is 0.27.", "Holes, at Γ: the conductivity mass is 0.55, and α uses ⟨√m⟩² = 0.51. Summed over the polar modes, α is 0.81, and with a mean phonon of 23 meV the length √(ħ/2mω) is 18.2 Å. The polaron is bound by 18.5 meV, and its mass is 0.64. With the band's anisotropy, the coupling adds to the polaron's mass, to first order, as α = 0.90 would in a round band. By direction and band, the masses run from about 0.21 to 0.64 or more, so one mass stands for them only roughly.", "Each band within 0.12 eV of an edge is calculated out to 0.4 Å⁻¹ from it, and interpolated smoothly between the calculated directions. The conductivity mass is from the carriers' mean squared speed in those bands, by Boltzmann's weights. Their kT is set to two fifths of the phonons' energy, so that a parabolic band's current would be carried at that energy.", "For the coupling and the range of masses, a band is taken as a parabola in each direction, which understates α and the polaron's mass where it flattens further out. Where it doesn't reach the phonons' energy, the parabola is fitted where it comes nearest to that, and is rough. In the coupling, a split-off band counts by its Boltzmann factor at 300 K, or is left out if it's over 0.04 eV away and flat in some direction. A polaron's mass is the conductivity mass times the factor that Feynman's whole solution gives for the ellipsoid that best fits its band."]}, "run_times": {"this_property": ["r²SCAN+rVV10 finite-difference Γ-point phonons with their ground state (8 atoms, 75 k-points): 4.3 min on 4 vCPUs (Intel Xeon Platinum 8124M).", "r²SCAN DFPT permittivity and Born charges with their ground state (8 atoms, 75 k-points, further k-points of its own for the field's response): 1.9 min on 4 vCPUs (AMD EPYC 7R13).", "r²SCAN+rVV10 single point with band energies (8 atoms, 32 k-points, bands at 49 k-points): 18 s on 4 vCPUs (AMD EPYC).", "r²SCAN+rVV10 single point with band energies, 3 runs (8 atoms, 32 k-points, bands at 11 k-points): 5 to 6 s each on 4 vCPUs (AMD EPYC), summing to 17 s.", "Together these used 27 vCPU-minutes."]}}